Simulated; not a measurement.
{"formula": "HgIn2Se4", "space_group": "I-4", "property": "relaxed structure and ground state", "method": {"name": "HSEsol", "program": "dft", "in_general": "The crystal is relaxed with density functional theory in a plane-wave PAW code, using HSEsol, a hybrid of PBEsol with a quarter of exact exchange at short range, with spin. DFT starts from a learned potential's guess (PET-MAD or PET-OMat) where that lies near the starting structure, and from the starting structure too where the guess goes far. A few collinear magnetic orders are tried wherever a moment survives, and the relaxation keeps the starting symmetry unless such an order lowers it. All this is at 0 K, for perfectly ordered crystals, without zero-point energy, spin–orbit coupling, a Hubbard U or long-range dispersion forces. Here r²SCAN relaxes each crystal first and searches its magnetic orders. HSEsol then relaxes it again on a coarser k-mesh, and its energy is corrected to the usual mesh by the change that r²SCAN shows between the two. In HSE06, where we tested it, that leaves an error of about 2 meV per atom in an insulator, and up to 20 in a metal. Where both functionals give a crystal no moments and a gap of over 0.15 eV, and r²SCAN shows that the coarser mesh displaces its structure, that is corrected in the same way.", "caveats": ["HSEsol keeps HSE06's screening length, which HSE06's authors chose partly by its agreement with 13 solids' measured band gaps, and this crystal may have been among them."]}, "values": {"volume_Å3_per_atom": 28.19, "density_g_per_cm3": 6.28, "formation_energy_eV_per_atom": -0.578, "band_gap_eV": 1.4, "least_direct_gap_eV": 1.4, "magnetic_order": "none"}, "structure": {"cell": {"a": 5.856, "c": 11.509}, "sites": [["Hg", "2a", 0, 0, 0], ["In", "2b", 0, 0, 0.5], ["In", "2c", 0, 0.5, 0.25], ["Se", "8g", 0.2245, 0.2656, 0.6378]], "relaxed_in": "HSEsol", "starting_structure": "a measured one from the Crystallography Open Database", "before_relaxation": {"space_group": "I-4", "cell": {"a": 5.764, "c": 11.8}, "sites": [["Hg", "2a", 0, 0, 0], ["In", "2b", 0, 0, 0.5], ["In", "2c", 0, 0.5, 0.25], ["Se", "8g", 0.23, 0.27, 0.637]]}}, "measured": ["Measured at an unlisted temperature: a = 5.764 Å and c = 11.800 Å (Hahn et al., Zeitschrift für anorganische und allgemeine Chemie 279, 241, 1955; COD 1537377). The relaxed volume is 0.7% larger. In the measured cell, the relaxed fractional coordinates put every atom within 0.05 Å of its measured place."], "notes_on_the_results": {"notes": ["Relaxed HgIn₂Se₄: space group I-4, 7 atoms in the primitive cell, 28.19 Å³ per atom, 6.28 g/cm³", "Neighbours: Hg has 4 Se at 2.65 Å [HgSe₄ tetrahedron]. In1 has 4 Se at 2.58 Å [InSe₄ tetrahedron, angles 104 to 112°]. In2 has 4 Se at 2.59 Å [InSe₄ tetrahedron, angles 104 to 120°]. Se has 2 In at 2.58 and 2.59 Å and 1 Hg at 2.65 Å.", "Formation energy: −0.578 eV per atom, from solid Hg (space group R-3m), tetragonal In (space group I4/mmm) and trigonal Se (space group P3_121).", "Magnetism: no moments.", "r²SCAN had relaxed the crystal to 29.42 Å³ per atom.", "Band gap (HSEsol): 1.40 eV, direct, at Γ. On this structure r²SCAN's gap is 1.10 eV, and direct."]}, "run_times": {"this_calculation": ["r²SCAN single point, 4 runs (7 atoms): from 14 s (200 k-points) to 38 s (256 k-points) on 4 vCPUs (Intel Xeon), summing to 85 s.", "r²SCAN relaxation (7 atoms, 4×4×4 k-mesh, 3 steps): 12 s on 4 vCPUs (Intel Xeon).", "HSEsol relaxation (7 atoms, 32 k-points, 5 steps): 2.4 min on 16 vCPUs (Intel Xeon).", "r²SCAN single point with band energies, 2 runs (7 atoms, 4×4×4 k-mesh): 12 s (bands at 3 k-points) and 33 s (bands at 62 k-points) on 4 vCPUs (Intel Xeon).", "HSEsol single point with band energies (7 atoms, 75 k-points, bands at 1 k-point): 34 s on 16 vCPUs (AMD EPYC).", "Together these used 57 vCPU-minutes."]}}